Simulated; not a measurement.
{"formula": "Sr2CoScO6", "space_group": "C2/m", "property": "orbital make-up of the electronic states", "method": {"name": "r²SCAN+U (U = 2.3 eV on Co), with Löwdin's projections of the states", "program": "our DFT code", "known_error": "In our tests on eleven compounds of Cr to Ni, VASP's U, which acts on other orbitals than our DFT code's, gave the d states 1 to 9 points more of the valence edge, in one made the lowest empty state another band's, and moved the d states' centre up by up to 0.4 eV and the anion's p down by up to 0.6 in the five where those were compared, while another choice of orbitals often changes a share by 10 to 60% of itself."}, "notes": ["Our DFT code projects the states on free atoms' orbitals, made orthogonal by Löwdin's method, and our own script averages over energy, so counts and shares are approximate.", "A shell's centre is the mean energy of the middle 80% of its filled states, over all its element's atoms, and its marks are the means around their 10% and 90% points. Its count includes its share of the bonds, so a formally empty shell has one too.", "What a shell has below the lowest energy that is counted, as in the 2s bands of N, O and F, is left out, so its count can be short.", "Energies are from the Fermi level, and states are counted down to −12 eV. A shell may have gaps between its marks, so its centre is a mean and needn't be a level. Weight in a distant band can pull a mark far out, and the centre too.", "The U lowers the filled states of the shell that it acts on and raises the empty ones, so these figures depend on its size.", "Densities of states are of both spins, and are converged to about 5%, except beside narrow peaks and in dips. Those at the Fermi level are averaged over about 0.1 eV, so beside a steep edge they take in its tail.", "The rest of the states lies in shells that aren't named, such as most elements' outer s, or in no orbital, as between the atoms. Most metals' empty p shells aren't projected on, so their neighbours' counts and shares take in part of that weight.", "The empty d shell of Sr is projected on for the shares, and not for the counts.", "The d shells of Sr and Sc are wide enough to take in part of the neighbours' states, so their weight in the filled states and at the Fermi level can be too high.", "The remaining notes are on the crystal's structure and ground state.", "r²SCAN+U can choose the wrong magnetic order, or give one to a crystal that really has none.", "With a U, an order of the d orbitals can distort a crystal far more than it really does."], "caution": "The crystal's structure or ground state is in some doubt; see the notes after the results.", "structure": {"cell": {"a": 9.575, "b": 5.515, "c": 9.579, "beta": 109.6}, "sites": [["Sr", "4i", 0.1255, 0, 0.3728], ["Sr", "4i", 0.3752, 0, 0.1231], ["Co", "2a", 0, 0, 0], ["Co", "2d", 0, 0.5, 0.5], ["Sc", "4i", 0.2511, 0, 0.7528], ["O", "4i", 0.1172, 0, 0.8795], ["O", "4i", 0.3792, 0, 0.6169], ["O", "8j", 0.1168, 0.2652, 0.618], ["O", "8j", 0.1197, 0.2381, 0.1192]], "relaxed_in": "r²SCAN+U (U = 2.3 eV on Co)", "starting_structure": "a calculated one from the Alexandria database"}, "values": {"filled_shells": {"Co 3d": {"electrons_per_atom": 6.8, "centre_eV": -4.23, "lower_mark_eV": -6.2, "upper_mark_eV": -0.9}, "Sc 3d": {"electrons_per_atom": 1.3, "centre_eV": -2.8, "lower_mark_eV": -4.8, "upper_mark_eV": -1.2}, "O 2p": {"electrons_per_atom": 5.0, "centre_eV": -2.19, "lower_mark_eV": -4.6, "upper_mark_eV": -0.5}}, "states_at_the_fermi_level_per_eV_per_atom": 0.28, "mean_states_per_eV_per_atom_in_ranges_from_the_fermi_level": {"−1.5 to 0 eV": 0.95, "−0.3 to 0 eV": 0.52, "0 to 0.3 eV": 0.17, "0 to 1.5 eV": 0.16}, "shares_at_the_fermi_level_percent": {"O 2p": 90, "Co 3d": 6, "Sr 4d": 2, "the rest": 1}, "states_at_the_fermi_level_per_eV_per_atom_of_its_element": {"Sr 4d": 0.026, "Co 3d": 0.18, "Sc 3d": 0.007, "O 2p": 0.43}}, "ground_state": {"method": "r²SCAN+U", "program": "our DFT code", "energy_above_hull_meV_per_atom": 46, "magnetic_order": "ferromagnetic", "kind_of_order_is_decided_in_this_method": false}, "notes_on_the_results": {"notes": ["Within 1.5 eV of the Fermi level the density of states, per eV and atom and averaged over about 0.1 eV, is highest (1.29) at −0.90 eV. It stays above half of that from −2.28 to −0.23 eV, which reaches beyond those 1.5 eV. Unaveraged, it is under 0.002, as in a gap or a very light band, from about +0.92 to +1.27 eV.", "The remaining notes are on the crystal's structure and ground state.", "The crystal's structure is within 0.1 Å of space group Fm-3m.", "The crystal's relaxation began in space group Fm-3m with 10 atoms in the primitive cell, and didn't keep that symmetry.", "The magnetic order is undecided, since an order that lay near or below parallel spins in rougher runs has no final run on this structure.", "The electrons with a U may settle in several states, and this is the lowest that a search found in this cell.", "The crystal comes out as a metal with its U, which suits insulators: a U favours moments, and an order of charges or orbitals that would open a gap can be missed."]}, "run_times": {"this_property": ["Our DFT code, r²SCAN+U single point with density of states, 2 runs (20 atoms, 8×8×8 k-mesh, 15×15×15 k-mesh for the density of states, spin-polarised): 5.5 to 6.0 min each on 16 vCPUs (AMD EPYC).", "Of these, the runs added for the analysis of the shells (methods run: r²SCAN+U) used 96 vCPU-minutes.", "Of these, the runs added for the analysis of the Fermi level (methods run: r²SCAN+U) used 87 vCPU-minutes.", "A calculation may also rest on runs that weren't added for it."]}}